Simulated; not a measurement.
{"material": "amorphous SiO₂/largely crystalline HfO₂ with an oxide layer of 50% Nb and 50% Tm, at 10.9×10¹⁴ cations/cm²", "family": "thinner and thicker dipole layers between amorphous silica and largely crystalline hafnia", "design": {"dopant": "Nb", "codopant": "Tm", "share": 50, "cations": 12}, "added_cations_1e14_per_cm2": {"Nb": 5.44, "Tm": 5.44}, "method": "Learned potentials made this structure. NEP89 quenched the two films, and PET-MAD relaxed them, and then, with every mass set to 25 u, melted the middle of the stack at 5000 K, held it at 3200 K for 4.5 ps, cooled it to 1400 K in 9 ps and then to 100 K, and relaxed it. r²SCAN in our DFT code at 500 eV (PAW, Γ point, dipole correction) then relaxed it for up to 12 steps, towards 0.12 eV/Å. Atoms tagged 0 stayed where the potentials put them, and those tagged 2 moved as one body. The undoped stacks' and crystalline oxides' values were calculated beforehand in our DFT code, with the same PAW files. A threshold shift is the vacuum step of a blank, which is the same stack with a layer of HfO₂, less this stack's. The learned potential is poor for open 4f shells, so it melted Lu in place of Tm, and only the DFT relaxation tells the two apart. There Tm is trivalent, with its 4f electrons held in the core, so their levels are left out of the gap. The blank's layer has as many cations as this one. What HSE06 adds to the blank is taken from a blank with eight. No cell was tested for whether bonds still join the silica to the hafnia.", "check_against_measurements": "At this dose the method failed its check. With La, Al and Y, mean shifts from the blank were 0.37 V off, where predicting no shift gives 0.29, though the three came out in the measured order. From the stack with no layer, which wasn't the check's zero, they were 0.20 V off. The measured values were interpolated or scaled from other doses, and the other elements and quantities are unchecked at this one. No measured shift was compared for Nb. No measured shift was compared for Tm.", "limits": "There is no silicon channel, gate metal or fixed charge, and the layer was put at the interface by hand. The potentials have no explicit long-range electrostatics. PET-MAD's energies favour large dipoles more than r²SCAN's do, so it probably exaggerates differences between layers. The slab's free faces can set its gap. The melt's height is fixed by an assumed volume for each oxide, which the added thickness mostly repeats.", "note": "This is one small glass. Its step scatters from glass to glass by 0.6 to 1.2 V, depending on the layer, so only the mean of many is a prediction. A state's shares are as our DFT code divides it among the atoms, and another division would give other shares.", "caution": "Some of these results are doubtful; see the notes after them.", "zero_of_the_shifts": "The blank only adds HfO₂ to HfO₂, which should shift nothing, yet its vacuum step lies 0.41 ± 0.05 V from that of the stack with no layer, for an unknown cause. So the zero of these shifts is unsure by about that much, and those from the blank were mostly more negative than the measured ones. This layer's mean shift is negative from the blank and positive from the stack with no layer, so the calculation doesn't show which way it moves a threshold.", "threshold_shift_of_all_cells_V": {"mean": -0.107, "standard_error": 0.078, "cells": 128, "mean_from_the_stack_with_no_layer": 0.303}, "r2SCAN": {"vacuum_step_hafnia_less_silica_eV": -1.544, "slab_gap_eV": 3.599, "highest_filled_state_shares": {"O": 0.96, "Si": 0.0, "Hf": 0.04, "Tm": 0.0, "Nb": 0.0}, "lowest_empty_state_shares": {"O": 0.32, "Si": 0.0, "Hf": 0.06, "Tm": 0.03, "Nb": 0.59}, "threshold_shift_V": -0.326, "largest_force_left_eV_per_angstrom": 0.107, "dopants": {"Nb": {"effective_coordination_number": 4.57, "oxygen_bond_angstrom": 1.913, "share_of_its_oxygens_on_Si": 0.07, "share_of_its_oxygens_on_Hf": 0.61}, "Tm": {"effective_coordination_number": 5.32, "oxygen_bond_angstrom": 2.215, "share_of_its_oxygens_on_Si": 0.21, "share_of_its_oxygens_on_Hf": 0.52}}, "Si_O_Si_bridges": 45, "oxygens_on_one_Si": 6, "O_O_bonds": 0}, "structure_from_the_learned_potentials": {"cell_angstrom": [10.5, 10.5, 31.0], "elements": "O Si Si O Si Si O O O O O O O O Si Si O Si O O Si O Si O O O O O O O O O Si Si Si Si O Si O O O O O O O O O Si Si Si O O Si O Si Si Si O O Si O Si O O O O O O O O Si O O O O Hf O Hf Hf O O Hf O O Hf O O O O O O O O O Hf O O O O Hf Hf O Hf Hf Hf O O Hf O Hf O O Hf Hf Hf O Hf O Hf Hf O Hf O O O O O O O O O O O O Hf O O Hf O O Hf Hf O O O Tm Tm Nb O O O O Nb O O O Tm Nb Nb Tm O Nb O O O Tm O O O Tm O O O O Nb O O O O O", "tags": "001111010100100111101010100001111000001110011111100001000101111000001001212112212111211222221112121212211222212222211212111111122121111222211212111111111111111111111111111111111111", "positions_angstrom": [[3.792, 8.636, 7.882], [7.759, 6.128, 6.149], [9.971, 1.163, 9.697], [4.968, 9.454, 12.384], [0.032, 8.699, 9.169], [1.12, 8.376, 12.082], [2.529, 9.743, 5.953], [4.13, 5.21, 10.101], [0.84, 8.974, 7.756], [9.577, 7.39, 9.137], [9.82, 1.981, 8.284], [0.315, 0.647, 6.264], [0.93, 8.432, 10.472], [5.934, 2.507, 5.859], [5.158, 8.145, 8.623], [4.878, 0.324, 11.512], [8.319, 3.63, 12.104], [3.187, 1.243, 9.298], [4.923, 1.565, 12.529], [5.305, 6.587, 8.241], [1.749, 2.699, 11.148], [7.894, 6.068, 7.76], [4.897, 5.284, 11.535], [7.062, 10.428, 5.813], [6.635, 3.003, 9.944], [6.581, 5.103, 5.701], [7.075, 1.338, 8.011], [5.059, 8.904, 5.576], [7.426, 7.683, 5.74], [4.83, 8.244, 10.192], [2.726, 8.146, 12.159], [6.127, 0.51, 10.478], [7.514, 4.116, 10.731], [0.003, 4.905, 6.288], [1.467, 10.311, 7.038], [2.9, 5.617, 6.082], [6.392, 8.9, 7.881], [5.436, 4.038, 6.166], [4.351, 4.128, 12.49], [4.767, 6.705, 12.294], [8.85, 1.558, 10.799], [0.161, 3.307, 6.135], [8.515, 2.015, 5.962], [6.488, 5.22, 11.254], [0.641, 9.708, 12.837], [0.829, 1.465, 10.541], [2.889, 2.697, 9.966], [8.867, 2.073, 12.334], [6.112, 1.594, 9.262], [7.073, 1.446, 6.392], [10.377, 5.223, 7.887], [4.625, 1.343, 8.59], [3.629, 8.592, 6.246], [8.705, 4.897, 9.942], [6.535, 8.962, 6.242], [9.963, 1.967, 6.664], [4.356, 5.309, 8.506], [0.966, 6.259, 19.99], [9.2, 5.596, 5.567], [3.956, 2.705, 13.184], [3.493, 0.263, 10.597], [4.276, 8.131, 11.734], [9.735, 10.093, 9.396], [1.372, 5.433, 5.614], [4.016, 4.548, 5.495], [2.956, 5.472, 7.707], [5.168, 4.098, 7.781], [2.117, 0.875, 8.111], [10.205, 2.313, 13.211], [3.246, 7.139, 5.674], [9.157, 5.873, 8.74], [7.907, 1.131, 13.232], [4.082, 7.549, 25.505], [6.372, 0.048, 15.504], [0.585, 10.363, 25.46], [5.771, 0.061, 21.411], [4.071, 9.473, 21.893], [0.584, 3.743, 23.97], [4.085, 8.995, 23.983], [5.719, 4.348, 19.977], [5.836, 5.158, 23.489], [2.077, 4.89, 21.151], [7.043, 9.321, 17.895], [9.46, 3.418, 19.451], [4.083, 3.742, 23.972], [7.192, 3.094, 15.193], [1.401, 4.505, 14.441], [5.836, 10.408, 23.499], [0.583, 5.108, 25.445], [7.582, 10.362, 25.46], [7.586, 5.11, 25.445], [2.334, 5.157, 23.489], [7.86, 3.44, 21.594], [7.354, 1.462, 17.393], [2.502, 0.486, 21.49], [7.581, 2.305, 25.501], [4.012, 4.074, 21.864], [7.581, 7.549, 25.504], [0.296, 7.09, 12.833], [5.833, 6.405, 25.075], [7.214, 8.067, 19.935], [4.082, 2.303, 25.503], [0.584, 8.996, 23.986], [7.759, 4.59, 19.657], [4.35, 2.778, 20.077], [2.334, 2.628, 23.688], [9.334, 7.882, 23.694], [7.584, 8.996, 23.984], [9.332, 10.408, 23.504], [3.669, 8.18, 20.239], [5.833, 7.882, 23.692], [2.333, 10.409, 23.501], [9.333, 6.403, 25.075], [9.332, 1.161, 25.084], [2.333, 6.404, 25.075], [2.136, 0.387, 15.926], [5.425, 5.65, 21.487], [0.584, 2.305, 25.5], [9.549, 2.394, 21.205], [5.833, 1.157, 25.082], [6.054, 1.361, 19.824], [2.64, 1.421, 17.6], [1.936, 9.243, 20.612], [4.281, 1.528, 21.726], [0.555, 0.931, 21.377], [3.424, 6.438, 21.17], [2.931, 1.152, 19.618], [9.333, 2.63, 23.69], [4.088, 10.361, 25.457], [9.005, 5.841, 18.453], [4.085, 5.108, 25.446], [5.49, 7.537, 20.972], [0.55, 3.705, 21.828], [8.965, 0.991, 19.722], [8.334, 5.419, 16.53], [9.334, 5.157, 23.488], [5.832, 2.629, 23.689], [7.582, 3.744, 23.971], [2.334, 7.883, 23.693], [9.309, 8.26, 19.596], [9.286, 2.0, 17.922], [2.334, 1.159, 25.083], [7.494, 6.179, 20.864], [0.584, 7.549, 25.504], [2.147, 3.223, 16.908], [5.375, 3.48, 16.351], [2.654, 8.858, 16.583], [4.977, 6.693, 17.243], [4.17, 5.126, 16.856], [4.602, 2.286, 17.926], [6.318, 6.796, 18.548], [0.986, 8.642, 18.118], [5.878, 0.325, 18.136], [2.442, 2.287, 12.618], [4.693, 8.052, 15.969], [8.543, 8.741, 14.275], [7.031, 8.495, 15.833], [9.927, 7.645, 14.704], [0.052, 7.057, 18.622], [10.447, 4.723, 12.922], [5.39, 9.495, 19.68], [1.028, 4.464, 16.213], [2.684, 3.82, 19.676], [9.478, 5.677, 14.752], [9.83, 3.714, 16.658], [0.093, 10.071, 19.635], [0.587, 1.12, 18.132], [7.236, 4.149, 17.714], [4.176, 2.776, 14.755], [0.636, 0.56, 14.401], [4.127, 10.338, 17.509], [3.573, 7.589, 18.308], [7.379, 9.326, 21.618], [6.614, 6.265, 15.95], [7.656, 1.32, 15.125], [9.004, 7.463, 16.482], [0.893, 8.597, 15.277], [9.416, 0.999, 15.802], [0.99, 4.083, 11.279], [1.0, 6.147, 17.046]]}, "structure_after_r2SCAN": {"cell_angstrom": [10.5, 10.5, 31.0], "elements": "O Si Si O Si Si O O O O O O O O Si Si O Si O O Si O Si O O O O O O O O O Si Si Si Si O Si O O O O O O O O O Si Si Si O O Si O Si Si Si O O Si O Si O O O O O O O O Si O O O O Hf O Hf Hf O O Hf O O Hf O O O O O O O O O Hf O O O O Hf Hf O Hf Hf Hf O O Hf O Hf O O Hf Hf Hf O Hf O Hf Hf O Hf O O O O O O O O O O O O Hf O O Hf O O Hf Hf O O O Tm Tm Nb O O O O Nb O O O Tm Nb Nb Tm O Nb O O O Tm O O O Tm O O O O Nb O O O O O", "tags": "001111010100100111101010100001111000001110011111100001000101111000001001212112212111211222221112121212211222212222211212111111122121111222211212111111111111111111111111111111111111", "positions_angstrom": [[3.792, 8.636, 7.882], [7.759, 6.128, 6.149], [9.933, 1.148, 9.674], [4.952, 9.471, 12.374], [0.022, 8.694, 9.135], [1.074, 8.441, 11.934], [2.529, 9.743, 5.953], [4.056, 5.227, 10.086], [0.84, 8.974, 7.756], [9.564, 7.387, 9.157], [9.82, 1.981, 8.284], [0.315, 0.647, 6.264], [1.054, 8.414, 10.322], [5.934, 2.507, 5.859], [5.158, 8.145, 8.623], [4.854, 0.339, 11.494], [8.153, 3.666, 12.038], [3.183, 1.241, 9.285], [4.842, 1.592, 12.491], [5.305, 6.587, 8.241], [1.676, 2.747, 11.035], [7.894, 6.068, 7.76], [4.825, 5.326, 11.511], [7.062, 10.428, 5.813], [6.552, 3.052, 9.893], [6.581, 5.103, 5.701], [7.075, 1.338, 8.011], [5.059, 8.904, 5.576], [7.426, 7.683, 5.74], [4.812, 8.252, 10.191], [2.671, 8.252, 12.186], [6.118, 0.534, 10.482], [7.405, 4.178, 10.666], [0.003, 4.905, 6.288], [1.467, 10.311, 7.038], [2.9, 5.617, 6.082], [6.392, 8.9, 7.881], [5.436, 4.038, 6.166], [4.335, 4.145, 12.46], [4.656, 6.731, 12.29], [8.764, 1.616, 10.682], [0.161, 3.307, 6.135], [8.515, 2.015, 5.962], [6.408, 5.318, 11.164], [0.462, 9.78, 12.554], [0.781, 1.47, 10.507], [2.859, 2.703, 9.904], [8.739, 2.126, 12.211], [6.101, 1.6, 9.252], [7.073, 1.446, 6.392], [10.377, 5.223, 7.887], [4.625, 1.343, 8.59], [3.629, 8.592, 6.246], [8.677, 4.93, 9.963], [6.535, 8.962, 6.242], [9.963, 1.967, 6.664], [4.356, 5.309, 8.506], [0.719, 6.432, 19.626], [9.2, 5.596, 5.567], [3.839, 2.726, 13.098], [3.475, 0.256, 10.578], [4.216, 8.171, 11.721], [9.708, 10.07, 9.406], [1.372, 5.433, 5.614], [4.016, 4.548, 5.495], [2.956, 5.472, 7.707], [5.168, 4.098, 7.781], [2.117, 0.875, 8.111], [10.092, 2.417, 13.028], [3.246, 7.139, 5.674], [9.157, 5.873, 8.74], [7.799, 1.152, 13.078], [3.832, 7.748, 25.104], [6.058, 0.194, 15.336], [0.334, 10.562, 25.059], [5.523, 0.246, 21.005], [3.828, 9.654, 21.498], [0.334, 3.942, 23.569], [3.834, 9.194, 23.582], [5.485, 4.521, 19.59], [5.586, 5.357, 23.087], [1.846, 5.064, 20.755], [6.82, 9.457, 17.544], [9.263, 3.626, 19.11], [3.833, 3.941, 23.571], [6.969, 3.244, 14.852], [1.219, 4.704, 14.1], [5.586, 10.607, 23.097], [0.333, 5.308, 25.044], [7.331, 10.561, 25.058], [7.336, 5.309, 25.044], [2.084, 5.356, 23.088], [7.61, 3.618, 21.223], [7.108, 1.669, 17.064], [2.255, 0.669, 21.1], [7.331, 2.504, 25.1], [3.775, 4.261, 21.47], [7.331, 7.748, 25.102], [0.18, 7.175, 12.595], [5.583, 6.604, 24.674], [6.961, 8.254, 19.538], [3.832, 2.502, 25.102], [0.334, 9.196, 23.584], [7.536, 4.766, 19.32], [4.122, 2.95, 19.702], [2.084, 2.827, 23.286], [9.084, 8.081, 23.292], [7.333, 9.195, 23.582], [9.082, 10.608, 23.102], [3.412, 8.36, 19.874], [5.583, 8.081, 23.291], [2.083, 10.608, 23.099], [9.083, 6.602, 24.674], [9.082, 1.36, 24.683], [2.083, 6.603, 24.674], [1.892, 0.523, 15.6], [5.183, 5.839, 21.086], [0.333, 2.504, 25.098], [9.325, 2.581, 20.842], [5.583, 1.356, 24.68], [5.809, 1.52, 19.423], [2.408, 1.611, 17.228], [1.666, 9.406, 20.275], [4.032, 1.71, 21.348], [0.317, 1.127, 21.005], [3.187, 6.613, 20.773], [2.678, 1.316, 19.237], [9.082, 2.829, 23.288], [3.837, 10.56, 25.056], [8.75, 6.037, 18.092], [3.834, 5.307, 25.044], [5.24, 7.725, 20.574], [0.317, 3.898, 21.445], [8.729, 1.195, 19.359], [8.092, 5.571, 16.177], [9.084, 5.356, 23.086], [5.582, 2.828, 23.287], [7.332, 3.943, 23.569], [2.084, 8.082, 23.292], [9.068, 8.445, 19.233], [9.063, 2.21, 17.587], [2.083, 1.358, 24.681], [7.236, 6.369, 20.484], [0.333, 7.748, 25.103], [1.869, 3.405, 16.566], [5.206, 3.704, 16.108], [2.383, 9.007, 16.234], [4.683, 6.845, 16.892], [3.859, 5.279, 16.554], [4.353, 2.463, 17.589], [6.043, 6.952, 18.17], [0.726, 8.83, 17.762], [5.625, 0.459, 17.728], [2.344, 2.359, 12.504], [4.427, 8.198, 15.597], [8.205, 8.797, 13.845], [6.726, 8.606, 15.454], [9.633, 7.796, 14.349], [-0.199, 7.236, 18.269], [10.25, 4.862, 12.593], [5.135, 9.672, 19.281], [0.789, 4.655, 15.853], [2.449, 3.985, 19.296], [9.229, 5.818, 14.4], [9.59, 3.908, 16.302], [-0.142, 10.258, 19.259], [0.355, 1.315, 17.771], [7.052, 4.285, 17.386], [3.969, 2.764, 14.674], [0.362, 0.623, 14.158], [3.86, 10.496, 17.154], [3.298, 7.768, 17.943], [7.124, 9.511, 21.221], [6.318, 6.342, 15.614], [7.371, 1.465, 14.929], [8.686, 7.624, 16.095], [0.535, 8.813, 14.988], [9.15, 1.147, 15.559], [0.915, 4.133, 11.069], [0.723, 6.356, 16.673]]}, "notes_on_the_results": {"known_limit": "Where our DFT code holds a lanthanide's 4f shell in the core, it uses pslibrary's PAW files with an added f projector. That projector was set by agreement with VASP, so a repeat in VASP isn't wholly independent. "}, "run_times": ["melt and quench of 2 cells with the learned potential PET-MAD, 64 runs (180 atoms): 2,581 to 5,042 s each on 4 vCPUs (AMD EPYC, Intel Xeon).", "r²SCAN relaxation in our DFT code, 128 runs (180 atoms): 157 to 736 s each on 16 vCPUs (AMD EPYC, Intel Xeon).", "HSE06 single point in our DFT code, 4 runs (180 atoms): 952 to 1,019 s each on 16 vCPUs (AMD EPYC)."]}